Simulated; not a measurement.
{"series": "Selective deposition: a layer of each inhibitor on amorphous WO₃ with 4.1 OH per nm² (a model of tungsten's native oxide)", "what_changes": "the inhibitor", "about": "These values are gathered from the members' own records, and the series may have further members that aren't given here. A pair of members is compared in the methods that have both. The methods disagree on it if two put it in opposite orders, each by more than any stated margin, and it's otherwise too close to tell if one is within that margin. Signs are counted likewise. A percentage is null where the mean size is within the margin. Agreement between methods doesn't show that they're right.", "quantities": [{"quantity": "the energy of adding the first molecule, in eV", "methods_and_checks": ["Plane-wave PAW DFT on slabs in the DFT code, with no zero-point terms. Learned potentials proposed the packings, r²SCAN+rVV10 relaxed them, and any other method is a single point on those. Each energy is that of its own equation, and the full layer is by our own criterion. A lower packing may exist. This method's transition states missed our check against measurements: r²SCAN+rVV10 put 18 of 19, mostly of small molecules on silicon and metals, lower against the gas than experiments do, and was off by 0.38 eV on average (76% of their mean size, or 3.7 decades in a rate at 250 °C), and rev-vdW-DF2 by 0.30 eV (59%). A second check judged r²SCAN+rVV10's mean errors by pass marks that we fixed beforehand. Its measurements are mostly of small molecules, and its desorptions mostly of weakly bound ones, near 200 K. The 55 free-energy barriers to desorption from metals were 22% off, mostly too high, which passes, but is no better than guessing one value for all (rev-vdW-DF2 was 30% off, mostly too low, and misses). Without Au and Ag r²SCAN+rVV10's error is 32%, which would miss. The 31 on bare oxides and graphite were 18% off, which passes (rev-vdW-DF2 was 29% off, and misses). The 20 prefactors of desorption were 1.5 decades off, mostly too high, which only just passes, but is no better than guessing one value for all. The 16 free-energy barriers to a first reaction on metals were 26% off, mostly too low, which misses (rev-vdW-DF2 was 26% off, mostly too low, and misses). The 14 free-energy barriers to a layer's decomposition on metals were 51% off, mostly too high, which misses, and is no better than guessing one value for all (rev-vdW-DF2 was 50% off, and misses). The worst was four times too high, in a perfect layer that left its fragments no free site, and 3 more layers gave no value. The 10 chances that a precursor reacts at a collision were 4.2 decades off, too high in 8, which misses, and is no better than guessing one value for all (rev-vdW-DF2 was 4.0 decades off, too high in 8, and misses). About half of those references are our estimates from the dose that saturates a face, whereas the calculation is for its best site. The 12 chances that H₂ or CH₄ reacts at a collision with a metal were 1.6 decades off, too high in 12, which passes (rev-vdW-DF2 was 1.0 decades off, too high in 10, and passes). The 43 full layers' densities were 27% off, which misses. On metals the outcome was right for 42 of 43 molecules that react on heating, and 18 of 27 that leave whole, which misses. Another 5 of its slowest cases hadn't ended. No rate was checked for a precursor of Mo, Ru or Hf, on a native oxide, or for any precursor on a layer. These are calculated steps on ideal slabs, and no forecast of whether or where a film grows, even where the methods agree. A rule that we built on such steps called 22 of 50 published cases of selective deposition rightly (44%), where always saying “no selectivity” gets 25."], "members": [{"member": "AcOH [acetic acid]", "note": "AcOH + OH* → C₂H₃O₂* + H₂O, up to 3.4 per nm². Its own record lists a doubt.", "r²SCAN+rVV10": -0.18, "rev-vdW-DF2": -0.17, "optB88-vdW": -0.26, "HSE06-D3(BJ)": -0.12, "ωB97M-V": -0.18}, {"member": "BuPO₃H₂ [butylphosphonic acid]", "note": "BuPO₃H₂ + OH* → PC₄H₁₀O₃* + H₂O, up to 1.4 per nm². Its own record lists a doubt.", "r²SCAN+rVV10": -1.2, "rev-vdW-DF2": -1.11, "optB88-vdW": -1.31, "HSE06-D3(BJ)": -1.25, "ωB97M-V": -1.2}, {"member": "BuSH [butanethiol]", "note": "BuSH + OH* → C₄H₉S* + H₂O, up to 4.1 per nm². Its own record lists a doubt.", "r²SCAN+rVV10": -0.11, "rev-vdW-DF2": -0.1, "optB88-vdW": -0.24, "HSE06-D3(BJ)": -0.34, "ωB97M-V": -0.11}, {"member": "EtOH [ethanol]", "note": "EtOH + OH* → C₂H₅O* + H₂O, up to 3.4 per nm². Its own record lists a doubt.", "r²SCAN+rVV10": -0.39, "rev-vdW-DF2": -0.37, "optB88-vdW": -0.46, "HSE06-D3(BJ)": -0.38, "ωB97M-V": -0.39}, {"member": "Hacac [acetylacetone (enol)]", "note": "Hacac → C₅H₇O₂* + H*, up to 0.7 per nm². Its own record lists a doubt.", "r²SCAN+rVV10": -1.33, "rev-vdW-DF2": -1.09, "optB88-vdW": -1.35, "HSE06-D3(BJ)": -1.16, "ωB97M-V": -1.26}, {"member": "Si(nPr)(OMe)₃ [trimethoxy(propyl)silane]", "note": "Si(nPr)(OMe)₃ + H* → SiC₅H₁₃O₂* + CH₄O, up to 2.0 per nm². Its own record lists a doubt.", "r²SCAN+rVV10": -0.96, "rev-vdW-DF2": -0.84, "optB88-vdW": -1.08, "HSE06-D3(BJ)": -0.95, "ωB97M-V": -0.99}, {"member": "SiMe₂(NMe₂)₂ [bis(dimethylamino)dimethylsilane]", "note": "SiMe₂(NMe₂)₂ + 2 H* → SiC₄H₁₃N* + C₂H₇N, up to 2.0 per nm². Its own record lists a doubt.", "r²SCAN+rVV10": -1.74, "rev-vdW-DF2": -1.69, "optB88-vdW": -1.92, "HSE06-D3(BJ)": -1.88, "ωB97M-V": -1.75}, {"member": "SiMe₃(NMe₂) [(dimethylamino)trimethylsilane]", "note": "SiMe₃(NMe₂) + H* → SiC₃H₉* + C₂H₇N, up to 2.7 per nm². Its own record lists a doubt.", "r²SCAN+rVV10": -1.21, "rev-vdW-DF2": -1.14, "optB88-vdW": -1.29, "HSE06-D3(BJ)": -1.36, "ωB97M-V": -1.24}, {"member": "aniline", "note": "aniline + OH* → C₆H₆N* + H₂O, up to 2.7 per nm². Its own record lists a doubt.", "r²SCAN+rVV10": -0.05, "rev-vdW-DF2": -0.04, "optB88-vdW": -0.14, "HSE06-D3(BJ)": -0.15}, {"member": "hexyne [3-hexyne]", "note": "hexyne + H* → C₆H₁₁*, up to 2.7 per nm². Its own record lists a doubt.", "r²SCAN+rVV10": -1.87, "rev-vdW-DF2": -1.75, "optB88-vdW": -1.94, "HSE06-D3(BJ)": -1.93}, {"member": "pyridine", "note": "pyridine + H* → C₅H₆N*, up to 1.4 per nm². Its own record lists a doubt.", "r²SCAN+rVV10": -1.38, "rev-vdW-DF2": -1.32, "optB88-vdW": -1.51, "HSE06-D3(BJ)": -1.32, "ωB97M-V": -1.32}], "agreement": {"margin": 0.03, "all methods": {"on_each_member's_sign": {"agree": 11, "disagree": 0}, "on_each_pair's_order": {"agree": 48, "disagree": 4, "too_close_to_tell": 3}}, "rev-vdW-DF2 against r²SCAN+rVV10": {"on_each_member's_sign": {"agree": 11, "disagree": 0}, "on_each_pair's_order": {"agree": 52, "disagree": 1, "too_close_to_tell": 2}, "mean_difference": 0.0727, "mean_absolute_difference_as_percent_of_the_mean_size": 7.7, "mean_absolute_difference_in_changes_between_members_as_percent_of_their_mean_size": 9.7}, "optB88-vdW against r²SCAN+rVV10": {"on_each_member's_sign": {"agree": 11, "disagree": 0}, "on_each_pair's_order": {"agree": 52, "disagree": 0, "too_close_to_tell": 3}, "mean_difference": -0.0982, "mean_absolute_difference_as_percent_of_the_mean_size": 10.4, "mean_absolute_difference_in_changes_between_members_as_percent_of_their_mean_size": 6.2}, "HSE06-D3(BJ) against r²SCAN+rVV10": {"on_each_member's_sign": {"agree": 11, "disagree": 0}, "on_each_pair's_order": {"agree": 49, "disagree": 4, "too_close_to_tell": 2}, "mean_difference": -0.0382, "mean_absolute_difference_as_percent_of_the_mean_size": 10.0, "mean_absolute_difference_in_changes_between_members_as_percent_of_their_mean_size": 17.5}, "ωB97M-V against r²SCAN+rVV10": {"on_each_member's_sign": {"agree": 9, "disagree": 0}, "on_each_pair's_order": {"agree": 34, "disagree": 0, "too_close_to_tell": 2}, "mean_difference": 0.00667, "mean_absolute_difference_as_percent_of_the_mean_size": 2.4, "mean_absolute_difference_in_changes_between_members_as_percent_of_their_mean_size": 5.6}}}, {"quantity": "the mean energy of adding a molecule, up to the full layer, in eV", "methods_and_checks": ["Plane-wave PAW DFT on slabs in the DFT code, with no zero-point terms. Learned potentials proposed the packings, r²SCAN+rVV10 relaxed them, and any other method is a single point on those. Each energy is that of its own equation, and the full layer is by our own criterion. A lower packing may exist. This method's transition states missed our check against measurements: r²SCAN+rVV10 put 18 of 19, mostly of small molecules on silicon and metals, lower against the gas than experiments do, and was off by 0.38 eV on average (76% of their mean size, or 3.7 decades in a rate at 250 °C), and rev-vdW-DF2 by 0.30 eV (59%). A second check judged r²SCAN+rVV10's mean errors by pass marks that we fixed beforehand. Its measurements are mostly of small molecules, and its desorptions mostly of weakly bound ones, near 200 K. The 55 free-energy barriers to desorption from metals were 22% off, mostly too high, which passes, but is no better than guessing one value for all (rev-vdW-DF2 was 30% off, mostly too low, and misses). Without Au and Ag r²SCAN+rVV10's error is 32%, which would miss. The 31 on bare oxides and graphite were 18% off, which passes (rev-vdW-DF2 was 29% off, and misses). The 20 prefactors of desorption were 1.5 decades off, mostly too high, which only just passes, but is no better than guessing one value for all. The 16 free-energy barriers to a first reaction on metals were 26% off, mostly too low, which misses (rev-vdW-DF2 was 26% off, mostly too low, and misses). The 14 free-energy barriers to a layer's decomposition on metals were 51% off, mostly too high, which misses, and is no better than guessing one value for all (rev-vdW-DF2 was 50% off, and misses). The worst was four times too high, in a perfect layer that left its fragments no free site, and 3 more layers gave no value. The 10 chances that a precursor reacts at a collision were 4.2 decades off, too high in 8, which misses, and is no better than guessing one value for all (rev-vdW-DF2 was 4.0 decades off, too high in 8, and misses). About half of those references are our estimates from the dose that saturates a face, whereas the calculation is for its best site. The 12 chances that H₂ or CH₄ reacts at a collision with a metal were 1.6 decades off, too high in 12, which passes (rev-vdW-DF2 was 1.0 decades off, too high in 10, and passes). The 43 full layers' densities were 27% off, which misses. On metals the outcome was right for 42 of 43 molecules that react on heating, and 18 of 27 that leave whole, which misses. Another 5 of its slowest cases hadn't ended. No rate was checked for a precursor of Mo, Ru or Hf, on a native oxide, or for any precursor on a layer. These are calculated steps on ideal slabs, and no forecast of whether or where a film grows, even where the methods agree. A rule that we built on such steps called 22 of 50 published cases of selective deposition rightly (44%), where always saying “no selectivity” gets 25."], "members": [{"member": "AcOH [acetic acid]", "note": "AcOH + OH* → C₂H₃O₂* + H₂O, up to 3.4 per nm². Its own record lists a doubt.", "r²SCAN+rVV10": 0.07, "rev-vdW-DF2": 0.1, "optB88-vdW": -0.01, "HSE06-D3(BJ)": 0.08, "ωB97M-V": 0.06}, {"member": "BuPO₃H₂ [butylphosphonic acid]", "note": "BuPO₃H₂ + OH* → PC₄H₁₀O₃* + H₂O, up to 1.4 per nm². Its own record lists a doubt.", "r²SCAN+rVV10": -1.14, "rev-vdW-DF2": -1.06, "optB88-vdW": -1.28, "HSE06-D3(BJ)": -1.26, "ωB97M-V": -1.16}, {"member": "BuSH [butanethiol]", "note": "BuSH + OH* → C₄H₉S* + H₂O, up to 4.1 per nm². Its own record lists a doubt.", "r²SCAN+rVV10": 0.17, "rev-vdW-DF2": 0.13, "optB88-vdW": -0.01, "HSE06-D3(BJ)": 0.02, "ωB97M-V": 0.16}, {"member": "EtOH [ethanol]", "note": "EtOH + OH* → C₂H₅O* + H₂O, up to 3.4 per nm². Its own record lists a doubt.", "r²SCAN+rVV10": -0.23, "rev-vdW-DF2": -0.21, "optB88-vdW": -0.3, "HSE06-D3(BJ)": -0.24, "ωB97M-V": -0.25}, {"member": "Hacac [acetylacetone (enol)]", "note": "Hacac → C₅H₇O₂* + H*, up to 0.7 per nm². Its own record lists a doubt.", "r²SCAN+rVV10": -1.33, "rev-vdW-DF2": -1.09, "optB88-vdW": -1.35, "HSE06-D3(BJ)": -1.16, "ωB97M-V": -1.26}, {"member": "Si(nPr)(OMe)₃ [trimethoxy(propyl)silane]", "note": "Si(nPr)(OMe)₃ + H* → SiC₅H₁₃O₂* + CH₄O, up to 2.0 per nm². Its own record lists a doubt.", "r²SCAN+rVV10": -0.76, "rev-vdW-DF2": -0.65, "optB88-vdW": -0.93, "HSE06-D3(BJ)": -0.81, "ωB97M-V": -0.84}, {"member": "SiMe₂(NMe₂)₂ [bis(dimethylamino)dimethylsilane]", "note": "SiMe₂(NMe₂)₂ + 2 H* → SiC₄H₁₃N* + C₂H₇N, up to 2.0 per nm². Its own record lists a doubt.", "r²SCAN+rVV10": -1.34, "rev-vdW-DF2": -1.18, "optB88-vdW": -1.45, "HSE06-D3(BJ)": -1.34, "ωB97M-V": -1.43}, {"member": "SiMe₃(NMe₂) [(dimethylamino)trimethylsilane]", "note": "SiMe₃(NMe₂) + H* → SiC₃H₉* + C₂H₇N, up to 2.7 per nm². Its own record lists a doubt.", "r²SCAN+rVV10": -0.96, "rev-vdW-DF2": -0.87, "optB88-vdW": -1.06, "HSE06-D3(BJ)": -1.06, "ωB97M-V": -0.99}, {"member": "aniline", "note": "aniline + OH* → C₆H₆N* + H₂O, up to 2.7 per nm². Its own record lists a doubt.", "r²SCAN+rVV10": 0.0, "rev-vdW-DF2": 0.0, "optB88-vdW": -0.15, "HSE06-D3(BJ)": -0.1}, {"member": "hexyne [3-hexyne]", "note": "hexyne + H* → C₆H₁₁*, up to 2.7 per nm². Its own record lists a doubt.", "r²SCAN+rVV10": -1.7, "rev-vdW-DF2": -1.59, "optB88-vdW": -1.79, "HSE06-D3(BJ)": -1.72}, {"member": "pyridine", "note": "pyridine + H* → C₅H₆N*, up to 1.4 per nm². Its own record lists a doubt.", "r²SCAN+rVV10": -1.22, "rev-vdW-DF2": -1.16, "optB88-vdW": -1.33, "HSE06-D3(BJ)": -1.2, "ωB97M-V": -1.15}], "agreement": {"margin": 0.03, "all methods": {"on_each_member's_sign": {"agree": 8, "disagree": 0, "too_close_to_tell": 3}, "on_each_pair's_order": {"agree": 49, "disagree": 4, "too_close_to_tell": 2}}, "rev-vdW-DF2 against r²SCAN+rVV10": {"on_each_member's_sign": {"agree": 10, "disagree": 0, "too_close_to_tell": 1}, "on_each_pair's_order": {"agree": 50, "disagree": 1, "too_close_to_tell": 4}, "mean_difference": 0.0782, "mean_absolute_difference_as_percent_of_the_mean_size": 10.5, "mean_absolute_difference_in_changes_between_members_as_percent_of_their_mean_size": 11.7}, "optB88-vdW against r²SCAN+rVV10": {"on_each_member's_sign": {"agree": 8, "disagree": 0, "too_close_to_tell": 3}, "on_each_pair's_order": {"agree": 52, "disagree": 0, "too_close_to_tell": 3}, "mean_difference": -0.111, "mean_absolute_difference_as_percent_of_the_mean_size": 13.7, "mean_absolute_difference_in_changes_between_members_as_percent_of_their_mean_size": 7.1}, "HSE06-D3(BJ) against r²SCAN+rVV10": {"on_each_member's_sign": {"agree": 9, "disagree": 0, "too_close_to_tell": 2}, "on_each_pair's_order": {"agree": 50, "disagree": 4, "too_close_to_tell": 1}, "mean_difference": -0.0318, "mean_absolute_difference_as_percent_of_the_mean_size": 8.4, "mean_absolute_difference_in_changes_between_members_as_percent_of_their_mean_size": 12.8}, "ωB97M-V against r²SCAN+rVV10": {"on_each_member's_sign": {"agree": 9, "disagree": 0}, "on_each_pair's_order": {"agree": 34, "disagree": 0, "too_close_to_tell": 2}, "mean_difference": -0.0133, "mean_absolute_difference_as_percent_of_the_mean_size": 5.5, "mean_absolute_difference_in_changes_between_members_as_percent_of_their_mean_size": 9.0}}}]}